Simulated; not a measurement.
{"series": "Capture at the levels of Pb_Zn in zinc-blende ZnSe", "what_changes": "the charge", "about": "These values are gathered from the members' own records, and the series may have further members that aren't given here. A pair of members is compared in the methods that have both. The methods disagree on it if two put it in opposite orders, each by more than any stated margin, and it's otherwise too close to tell if one is within that margin. Signs are counted likewise. A percentage is null where the mean size is within the margin. Agreement between methods doesn't show that they're right.", "quantities": [{"quantity": "the level above the valence band, in eV", "methods_and_checks": ["DFT, in supercells of 120 to 224 sites, with the screened hybrid HSE06, r²SCAN with 1/ε∞ of exact exchange (DD-r²SCAN), the middle-range hybrid HISS and plain r²SCAN. Each has its own band edges and its own curves, along the line between the two charges' minima. A small v is a vacancy. HSE06's levels passed their lab check, missing 55 measured ones, mostly in Si, Ge and GaN, by 0.13 eV on average (10% of the gap), while HISS's and r²SCAN's failed it. HSE06's differences within a host missed by 0.14 eV, nearly their own mean size, its only three in oxides were about 0.4 eV too shallow, and no gate oxide or silicon nitride was checked."], "members": [{"member": "(+2/+1)", "HSE06": 0.44, "DD-r²SCAN": 0.52, "HISS": 0.66, "r²SCAN": 0.03}, {"member": "(+1/0)", "HSE06": 0.91, "DD-r²SCAN": 1.05, "HISS": 1.12, "r²SCAN": 0.56}], "agreement": {"margin": 0.03, "all methods": {"on_each_member's_sign": {"disagree": 0}, "on_each_pair's_order": {"disagree": 0}}, "DD-r²SCAN against HSE06": {"on_each_member's_sign": {"disagree": 0}, "on_each_pair's_order": {"disagree": 0}, "mean_absolute_difference_as_percent_of_the_mean_size": 16.3, "mean_absolute_difference_in_changes_between_members_as_percent_of_their_mean_size": 12.8}, "HISS against HSE06": {"on_each_member's_sign": {"disagree": 0}, "on_each_pair's_order": {"disagree": 0}, "mean_difference": 0.215, "mean_absolute_difference_as_percent_of_the_mean_size": 31.9, "mean_absolute_difference_in_changes_between_members_as_percent_of_their_mean_size": 2.1}, "r²SCAN against HSE06": {"on_each_member's_sign": {"disagree": 0}, "on_each_pair's_order": {"disagree": 0}, "mean_difference": -0.38, "mean_absolute_difference_as_percent_of_the_mean_size": 56.3, "mean_absolute_difference_in_changes_between_members_as_percent_of_their_mean_size": 12.8}}}, {"quantity": "the mean of the two charges' relaxation energies, in eV", "methods_and_checks": ["DFT, in supercells of 120 to 224 sites, with the screened hybrid HSE06, r²SCAN with 1/ε∞ of exact exchange (DD-r²SCAN), the middle-range hybrid HISS and plain r²SCAN. Each has its own band edges and its own curves, along the line between the two charges' minima. A small v is a vacancy. These missed their lab check: 20 in HSE06, mostly in GaN, were too large by 0.17 eV on average (53% of their mean), as an offset and not a factor, though changes within a host were good to 28%."], "members": [{"member": "(+2/+1)", "HSE06": 0.39, "DD-r²SCAN": 0.4, "HISS": 0.46, "r²SCAN": 0.31}, {"member": "(+1/0)", "HSE06": 0.31, "DD-r²SCAN": 0.32, "HISS": 0.35, "r²SCAN": 0.27}], "agreement": {"margin": 0.03, "all methods": {"on_each_member's_sign": {"disagree": 0}, "on_each_pair's_order": {"disagree": 0}}, "DD-r²SCAN against HSE06": {"on_each_member's_sign": {"disagree": 0}, "on_each_pair's_order": {"disagree": 0}, "mean_difference": 0.01, "mean_absolute_difference_as_percent_of_the_mean_size": 2.9, "mean_absolute_difference_in_changes_between_members_as_percent_of_their_mean_size": 0.0}, "HISS against HSE06": {"on_each_member's_sign": {"disagree": 0}, "on_each_pair's_order": {"disagree": 0}, "mean_difference": 0.055, "mean_absolute_difference_as_percent_of_the_mean_size": 15.7, "mean_absolute_difference_in_changes_between_members_as_percent_of_their_mean_size": 37.5}, "r²SCAN against HSE06": {"on_each_member's_sign": {"disagree": 0}, "on_each_pair's_order": {"disagree": 0}, "mean_difference": -0.06, "mean_absolute_difference_as_percent_of_the_mean_size": 17.1, "mean_absolute_difference_in_changes_between_members_as_percent_of_their_mean_size": 50.0}}}, {"quantity": "the classical barrier to capturing an electron, in eV, where the level is in the gap and the curves give one under 2.5", "methods_and_checks": ["DFT, in supercells of 120 to 224 sites, with the screened hybrid HSE06, r²SCAN with 1/ε∞ of exact exchange (DD-r²SCAN), the middle-range hybrid HISS and plain r²SCAN. Each has its own band edges and its own curves, along the line between the two charges' minima. A small v is a vacancy. These missed their lab check: half of 16 in HSE06 were 0.12 to 2.3 eV where the measured activation energy is under 0.09, so a high one doesn't show that the real capture is slow."], "members": [{"member": "(+2/+1)", "note": "HSE06's, HISS's and r²SCAN's rest on an extended curve."}, {"member": "(+1/0)", "note": "HSE06's and r²SCAN's rest on an extended curve."}]}, {"quantity": "the classical barrier to capturing a hole, in eV, where the level is in the gap and the curves give one under 2.5", "methods_and_checks": ["DFT, in supercells of 120 to 224 sites, with the screened hybrid HSE06, r²SCAN with 1/ε∞ of exact exchange (DD-r²SCAN), the middle-range hybrid HISS and plain r²SCAN. Each has its own band edges and its own curves, along the line between the two charges' minima. A small v is a vacancy. These missed their lab check: half of 16 in HSE06 were 0.12 to 2.3 eV where the measured activation energy is under 0.09, so a high one doesn't show that the real capture is slow."], "members": [{"member": "(+2/+1)", "HSE06": 0.0, "DD-r²SCAN": 0.02, "HISS": 0.04, "r²SCAN": 0.06}, {"member": "(+1/0)"}]}]}